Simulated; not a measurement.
{"formula": "La2RuIrB2N2", "space_group": "P-4m2", "property": "relaxed structure and formation energy", "method": {"name": "r²SCAN", "program": "dft", "known_error": "On compounds other than oxides and halides in our tests, it missed measured formation enthalpies by 0.06 eV per atom and volumes by 1.6% on average. Its competing phases and elements may have used one too. Put on one zero, their energies agreed within 0.13 meV per atom in nine of ten, but about one magnetic run in fifty ended in another state."}, "notes": ["A learned potential took the relaxation's first steps, and DFT finished it. No distortion of lower symmetry was looked for, except any that an order of spins or orbitals brings, so the crystal may be unstable against one.", "The values with spin–orbit coupling rest on a further run, with no atom moved. All the others leave it out.", "The hull is built from a list of measured and predicted phases of these elements, in the same method. Most of those were relaxed by a learned potential and then loosely by DFT, which in a few left the potential's cell as it was.", "In our tests the cohesive energies of 22 transition metals missed by 0.4 eV per atom on average, and a compound carries its elements' errors in proportion.", "The states at the Fermi level are averaged over about 0.1 eV.", "Our list of phases has no other structure of this formula, so none was compared."], "structure": {"cell": {"a": 3.833, "c": 7.688}, "sites": [["La", "2g", 0, 0.5, 0.3288], ["Ru", "1a", 0, 0, 0], ["Ir", "1b", 0.5, 0.5, 0], ["B", "2g", 0, 0.5, 0.8493], ["N", "2g", 0, 0.5, 0.6564]], "relaxed_in": "r²SCAN", "before_relaxation": {"source": "a calculated one from the Open Quantum Materials Database", "space_group": "P-4m2", "cell": {"a": 3.833, "c": 7.711}, "sites": [["La", "2g", 0, 0.5, 0.3302], ["Ru", "1a", 0, 0, 0], ["Ir", "1b", 0.5, 0.5, 0], ["B", "2g", 0, 0.5, 0.8468], ["N", "2g", 0, 0.5, 0.6544]]}}, "values": {"formation_energy_eV_per_atom": -1.133, "energy_above_hull_meV_per_atom": 8, "cohesive_energy_eV_per_atom": 6.54, "band_gap_eV": 0.0, "states_at_fermi_level_per_eV_per_atom": 0.3, "unenhanced_sommerfeld_coefficient_mJ_per_K2_per_mol_of_atoms": 0.71, "density_g_per_cm3": 9.12, "volume_Å3_per_atom": 14.12, "magnetic_order": "none", "formation_energy_with_spin_orbit_eV_per_atom": -1.131, "band_gap_with_spin_orbit_eV": 0.0, "states_at_fermi_level_with_spin_orbit_per_eV_per_atom": 0.31, "dimensions_of_bonding": 3, "is_polar": false, "nearest_neighbours_Å": {"B–N": 1.48, "Ir–B": 2.24, "Ru–B": 2.24, "La–N": 2.52}, "neighbours": {"La": "5 N (1 at 2.52 and 4 at 2.71 Å), 5 B (4 at 3.04 and 1 at 3.69 Å), 2 Ru at 3.17 Å, 2 Ir at 3.17 Å and 8 La (4 at 3.78 and 4 at 3.83 Å) [1 more B at 4.00 Å]", "Ru": "4 B at 2.24 Å, 4 Ir at 2.71 Å and 4 La at 3.17 Å [RuB₄ tetrahedron, angles 106 to 118°]", "Ir": "4 B at 2.24 Å, 4 Ru at 2.71 Å and 4 La at 3.17 Å [IrB₄ tetrahedron, angles 106 to 118°]", "B": "1 N at 1.48 Å, 2 Ru at 2.24 Å and 2 Ir at 2.24 Å", "N": "1 B at 1.48 Å and 5 La (1 at 2.52 and 4 at 2.71 Å)"}, "shortest_distances_of_other_pairs_Å": {"Ru–Ru": 3.83, "Ir–Ir": 3.83}, "lowest_mixture_of_other_formulas": [{"formula": "LaIrBN", "space_group": "P4/nmm", "share_of_atoms": 0.5, "formation_energy_eV_per_atom": -1.243, "structure_is_from": "OQMD"}, {"formula": "LaRu2B2", "space_group": "Fddd", "share_of_atoms": 0.188, "formation_energy_eV_per_atom": -0.593, "structure_is_by_analogy": true}, {"formula": "La4B2N5", "space_group": "C2/m", "share_of_atoms": 0.138, "formation_energy_eV_per_atom": -1.528, "structure_is_from": "the Materials Project"}, {"formula": "La3B2N5", "space_group": "P2_1/c", "share_of_atoms": 0.125, "formation_energy_eV_per_atom": -1.582, "structure_is_from": "the Materials Project"}, {"formula": "Ru", "share_of_atoms": 0.05}], "energy_above_that_mixture_meV_per_atom": 8}, "notes_on_the_results": {"notes": ["Through its 5 N, La shares edges with 8 La, and corners with 4 La (La–N–La 175°). That count leaves out Ru, Ir and B.", "The formation energy is relative to double hcp La, hcp Ru, fcc Ir, α-rhombohedral B and N₂ molecules.", "No lower state came from starting with parallel or opposed spins. The first, coarse run had moments, which died in the relaxation."]}, "run_times": {"relaxation_and_ground_state": ["The learned potential PET-MAD, first guess at the structure, which DFT may not use (8 atoms): 15 s on 4 vCPUs (AMD EPYC).", "r²SCAN single point, 12 runs: from 9 s (8 atoms, 294 k-points, light settings) to 60 s (16 atoms, 150 k-points, spin-polarised, light settings) on 4 vCPUs (AMD EPYC), summing to 4.2 min.", "r²SCAN single point (16 atoms, 192 k-points, spin-polarised, light settings): 20 s on 16 vCPUs (AMD EPYC).", "r²SCAN relaxation, 3 runs (8 atoms): from 14 s (810 k-points, 4 steps) to 23 s (384 k-points, spin-polarised, 6 steps) on 16 vCPUs (AMD EPYC), summing to 53 s.", "r²SCAN single point with band energies (8 atoms, 384 k-points, bands at 175 k-points): 25 s on 4 vCPUs (AMD EPYC).", "r²SCAN single point with density of states (8 atoms, 216 k-points, 1,728-point k-mesh for the density of states): 23 s on 4 vCPUs (AMD EPYC).", "r²SCAN+SOC single point with density of states (8 atoms, 216 k-points, 1,728-point k-mesh for the density of states): 27 s on 16 vCPUs (AMD EPYC).", "Together these used 48 vCPU-minutes."]}}